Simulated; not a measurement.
{"formula": "Ca5LaPt6", "space_group": "Cmmm", "property": "Bader charges", "method": {"name": "r²SCAN, with Bader's analysis of the density", "program": "our DFT code", "known_error": "In our tests on over 100 crystals, our DFT code's and VASP's mean charges of an element differed by 0.01 e in the median, and by about 0.3 e at most, in perchlorates, where our DFT code's match a calculation with all the electrons."}, "notes": ["A Bader charge is not an oxidation state: in a salt it's usually smaller, and in an alloy it also counts how the atoms share the space.", "Our own script averages the atoms' charges, and gives any maximum of the density on a bond between two like atoms of a non-metal or metalloid to those atoms.", "Electrons between the atoms, as in an electride, count as an atom's unless the density has a maximum there.", "The values leave out spin–orbit coupling."], "values": {"mean_charges_e": {"Ca": 1.38, "La": 1.53, "Pt": -1.4}, "mean_basin_volumes_Å3": {"Ca": 12.7, "La": 19.5, "Pt": 29.2}}, "structure": {"cell": {"a": 4.961, "b": 14.847, "c": 7.005}, "sites": [["Ca", "2a", 0, 0, 0], ["Ca", "4i", 0, 0.333, 0], ["Ca", "4j", 0, 0.3288, 0.5], ["La", "2d", 0, 0, 0.5], ["Pt", "4l", 0, 0.5, 0.2509], ["Pt", "8n", 0, 0.1651, 0.2476]], "relaxed_in": "r²SCAN", "starting_structure": "a calculated one from the Alexandria database"}, "ground_state": {"method": "r²SCAN", "program": "our DFT code", "energy_above_hull_meV_per_atom": 35, "magnetic_order": "none"}, "run_times": {"this_property": ["Our DFT code, r²SCAN single point with Bader charges (12 atoms, 360 k-points): 16 s on 16 vCPUs (AMD EPYC)."]}}